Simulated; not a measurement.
{"formula": "C34H38N4O2", "space_group": "P-1", "property": "band gap", "method": {"name": "HSE06, without phonons or spin–orbit coupling, but for the values that name the coupling", "program": "dft", "known_error": ""}, "notes": ["HSE06's band edges were sought on its k-mesh, at points where the ground state's bands lie at or near their edges, and where its own levels pointed to a narrower gap. So a place that symmetry doesn't fix is usually taken from those bands, and is only rough.", "Coordinates of k are in the reciprocal axes of the conventional cell."], "caution": "The crystal's structure or ground state is in some doubt; see the notes after the results.", "values": {"band_gap_eV": 1.74, "gap_type": "indirect", "valence_top_at": "near k = (0.21, −0.03, 0.17)", "conduction_bottom_at": "zone-boundary point k = (0.5, −0.5, 0.5)", "least_direct_gap_eV": 1.78, "least_direct_gap_at": "zone-boundary point k = (0, 0, 0.5)", "band_gap_with_spin_orbit_eV": 1.74}, "structure": {"cell": {"a": 4.76, "b": 9.306, "c": 15.449, "alpha": 98.88, "beta": 92.38, "gamma": 98.53}, "sites": [["C", "2i", 0.0195, 0.3508, 0.4927], ["C", "2i", 0.0408, 0.5238, 0.2018], ["C", "2i", -0.0074, 0.8159, 0.2536], ["C", "2i", 0.1757, 0.263, 0.8211], ["C", "2i", 0.1401, 0.4112, 0.8464], ["C", "2i", 0.179, 0.6019, 0.5596], ["C", "2i", 0.1477, 0.8957, 0.5742], ["C", "2i", 0.2232, 0.9317, 0.871], ["C", "2i", 0.2066, 0.4527, 0.5549], ["C", "2i", 0.205, 0.6012, 0.2767], ["C", "2i", 0.1748, 0.7497, 0.3005], ["C", "2i", 0.4189, 0.051, 0.8359], ["C", "2i", 0.3165, 0.2776, 1.0254], ["C", "2i", 0.3684, 0.3737, 0.2987], ["C", "2i", 0.4073, 0.3989, 0.6085], ["C", "2i", 0.3978, 0.5288, 0.3255], ["C", "2i", 0.5082, 0.2764, 0.9488], ["H", "2i", -0.001, 0.0694, 0.1497], ["H", "2i", 0.0565, 0.4088, 0.1804], ["H", "2i", -0.0137, 0.9318, 0.2737], ["H", "2i", 0.1212, 0.871, 0.6406], ["H", "2i", 0.0946, 0.0043, 0.5701], ["H", "2i", 0.1393, 0.3369, 1.0154], ["H", "2i", 0.2783, 0.824, 0.8455], ["H", "2i", 0.2287, 0.1657, 0.0331], ["H", "2i", 0.407, 1.03, 0.7643], ["H", "2i", 0.2569, 0.4766, 0.9042], ["H", "2i", 0.2453, 0.9478, 0.9427], ["H", "2i", 0.3189, 0.6822, 0.6056], ["H", "2i", 0.2954, 0.8164, 0.3576], ["H", "2i", 0.3121, 0.7794, 0.0384], ["H", "2i", 0.3985, 0.2807, 0.5948], ["H", "2i", 0.369, 0.892, 0.5581], ["H", "2i", 0.3993, 0.6114, 0.0586], ["H", "2i", 0.4344, 0.3303, 0.0871], ["H", "2i", 0.3599, 0.9523, 0.144], ["O", "2i", 0.0441, 0.2058, 0.4875], ["N", "2i", 0.3658, 0.2, 0.8658], ["N", "2i", 0.3361, 0.2474, 0.2748]], "relaxed_in": "r²SCAN+rVV10", "starting_structure": "a measured one from the Crystallography Open Database"}, "ground_state": {"method": "r²SCAN+rVV10", "program": "dft", "energy_above_hull_meV_per_atom": 186, "band_gap_eV": 1.26, "magnetic_order": "none"}, "notes_on_the_results": {"notes": ["Spin–orbit coupling doesn't change the gap in r²SCAN on this structure, and so is taken not to change HSE06's.", "The remaining notes are on the crystal's structure and ground state.", "The crystal's relaxation moved far from the starting structure.", "Its volume ends 7% smaller and its cell's c ends 8% shorter than in the measured structure from which it began. The calculation leaves out thermal and zero-point expansion."]}, "run_times": {"this_property": ["HSE06 single point with band energies (78 atoms, 20 k-points, bands at 9 k-points): 66 s on 32 vCPUs (Intel Xeon).", "r²SCAN single point, 2 runs (78 atoms): 15 s (16 k-points) and 26 s (64 k-points) on 16 vCPUs (Intel Xeon).", "r²SCAN single point with band energies, 3 runs (78 atoms, 16 k-points): from 23 s (bands at 15 k-points) to 53 s (bands at 74 k-points) on 16 vCPUs (Intel Xeon), summing to 1.9 min.", "r²SCAN+SOC single point with band energies (78 atoms, 16 k-points, with a search for the band edges over many further k-points): 85 s on 16 vCPUs (Intel Xeon).", "Together these used 99 vCPU-minutes.", "Of these, the runs added for a study of the band edges with spin–orbit coupling (methods run: r²SCAN, r²SCAN+SOC) used 64 vCPU-minutes.", "A calculation may also rest on runs that weren't added for it."]}}